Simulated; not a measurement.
{"formula": "HfTiMoCo", "space_group": "P4mm", "property": "magnetic ground state among collinear orders", "method": {"name": "r²SCAN", "program": "dft", "known_error": "On metals of V to Ni other than oxides and halides in our tests, it told rightly whether a magnet has a net moment or is an antiferromagnet in 82 of 96, made strong magnets' net moments 14% too large on average, and gave moments to 13 of 22 that have no magnetic order. Its competing phases and elements may have used any of our builds. Put on one zero, their energies agreed within 0.13 meV per atom in nine of ten, but about one magnetic run in fifty ended in another state."}, "notes": ["The moments are spins alone, and a site's is that within a sphere whose radius is about 0.4 of its atom's shortest bond.", "The values with spin–orbit coupling rest on a further run, with no atom moved and the spins started along c. All the others leave it out.", "r²SCAN puts the magnetic metals Cr, Fe and Co too low in energy beside many of their compounds, so one that has been made can seem unstable, most of all where that element is among its competing phases.", "Plain r²SCAN's moments in the antiferromagnetic metals that we tested were about right where the measured ones are large, but 1 to 2 μB too high where those are about 2 μB or less. Plain r²SCAN also gives moments, small or large, to many metals that have no magnetic order."], "caution": "Some of these results are doubtful; see the notes after them.", "structure": {"cell": {"a": 3.168, "c": 6.3}, "sites": [["Hf", "1a", 0, 0, 0], ["Ti", "1a", 0, 0, 0.4872], ["Mo", "1b", 0.5, 0.5, 0.7259], ["Co", "1b", 0.5, 0.5, 0.2499]], "relaxed_in": "r²SCAN", "starting_structure": "a calculated one from the Alexandria database"}, "values": {"magnetic_order": "antiferromagnetic", "kind_of_order_is_decided_in_this_method": true, "net_moment_μB_per_formula_unit": 0.0, "site_moments_μB": {"Hf": [0.11, -0.11], "Ti": [0.24, -0.24], "Mo": [0.03, -0.03], "Co": [1.28, -1.28]}, "with_spin_orbit": {"sizes_of_spin_moments_μB": {"Ti": 0.24, "Co": 1.28}}, "without_it_on_the_same_k_points": {"sizes_of_spin_moments_μB": {"Ti": 0.24, "Co": 1.28}}, "list_of_orders": [{"order": "the ground state's order (spins opposed in none of the Co–Co pairs at 3.16 Å and 1/3 at 6.32 Å)", "energy_meV_per_magnetic_atom": -11.3}, {"order": "spins opposed in none of the Co–Co pairs at 3.16 Å and 1/6 at 6.32 Å", "energy_meV_per_magnetic_atom": -9.8}, {"order": "parallel spins", "energy_meV_per_magnetic_atom": 0}, {"order": "spins opposed in half of the Co–Co pairs at 3.16 Å and none at 6.32 Å", "energy_meV_per_magnetic_atom": 54}, {"order": "spins opposed in all of the Co–Co pairs at 3.16 Å and none at 6.32 Å", "energy_meV_per_magnetic_atom": 132}]}, "ground_state": {"method": "r²SCAN", "program": "dft", "energy_above_hull_meV_per_atom": 88}, "notes_on_the_results": {"notes": ["By their coarse meshes of k-points, the list's energies can be several meV off.", "Spins are parallel out to 4.48 Å, and opposed in all of the Co–Co pairs at 6.30 Å and in none at 6.34 Å. The spins form alternating (001) layers, 6.3 Å apart.", "This is the lowest state found from nine collinear starts. The list's distances and energies, per Co, are from rougher runs with fewer k-points, on the structure relaxed from parallel spins. With the two compared states relaxed and with the full k-points, this state lies 10.6 meV per Co below parallel spins. The list leaves out further states, from +68 up."]}}